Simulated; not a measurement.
{"formula": "RbCdSbS3", "space_group": "P2_1/m", "property": "electric field gradients and quadrupole couplings", "method": {"name": "r²SCAN+rVV10", "program": "dft", "known_error": "In our tests on 74 crystals, 83 quadrupole couplings of various elements lay typically 10% from the measured ones, and within 25% four times in five, though small ones can be far off."}, "notes": ["The gradients are for atoms at rest. Vzz is the tensor's principal value of largest size. A coupling is the size of eQVzz/h, for the isotope's tabulated quadrupole moment Q (Stone, IAEA, INDC(NDS)-0833, 2021). A site's number counts its element's sites in the structure's order.", "Spin–orbit coupling is left out, which can move the gradients at and beside Sb. In our tests it moved some heavy elements' by next to nothing, and Bi's in Bi₂Se₃ by over half.", "The remaining notes are on the crystal's structure and ground state.", "The gap in r²SCAN+rVV10 is typically 20 to 30% too narrow, by our tests."], "structure": {"cell": {"a": 9.066, "b": 4.074, "c": 9.857, "beta": 102.08}, "sites": [["Rb", "2e", 0.1706, 0.25, 0.2165], ["Cd", "2e", 0.1071, 0.25, 0.6052], ["Sb", "2e", 0.647, 0.25, 0.1327], ["S", "2e", 0.154, 0.25, 0.8695], ["S", "2e", 0.5772, 0.25, 0.8805], ["S", "2e", 0.8106, 0.25, 0.5106]], "relaxed_in": "r²SCAN+rVV10", "starting_structure": "a calculated one from the Alexandria database"}, "values": {"sites": {"Rb": {"Vzz_1e21_V_per_m2": -2.49, "asymmetry": 0.01, "isotope": "87Rb", "quadrupole_coupling_size_MHz": 8.05, "highest_NQR_line_MHz": 4.02}, "Cd": {"Vzz_1e21_V_per_m2": 5.3, "asymmetry": 0.15}, "Sb": {"Vzz_1e21_V_per_m2": -23.9, "asymmetry": 0.05, "Vzz_axis": "towards a neighbouring S", "isotope": "121Sb", "quadrupole_coupling_size_MHz": 314, "highest_NQR_line_MHz": 94.1}, "S1": {"Vzz_1e21_V_per_m2": 3.88, "asymmetry": 0.46, "isotope": "33S", "quadrupole_coupling_size_MHz": 6.5, "highest_NQR_line_MHz": 3.36}, "S2": {"Vzz_1e21_V_per_m2": 9.69, "asymmetry": 0.01, "isotope": "33S", "quadrupole_coupling_size_MHz": 16.3, "highest_NQR_line_MHz": 8.13}, "S3": {"Vzz_1e21_V_per_m2": 2.21, "asymmetry": 0.54, "isotope": "33S", "quadrupole_coupling_size_MHz": 3.7, "highest_NQR_line_MHz": 1.94}}}, "ground_state": {"method": "r²SCAN+rVV10", "program": "dft", "energy_above_hull_meV_per_atom": 63, "magnetic_order": "none"}, "notes_on_the_results": {"notes": ["By Löwdin's projections, Sb's p orbital along the axis of Vzz holds 0.87 electrons, and the two across it 0.74 each on average. These counts move charge from anions to cations, so they compare only between sites with like neighbours, and to about 0.03 electron. In our tests an imbalance of under 0.2 electron followed the gradient poorly."]}, "run_times": {"this_property": ["r²SCAN+rVV10 single point with electric field gradients (12 atoms, 120 k-points): 11 s on 16 vCPUs (Intel Xeon).", "r²SCAN+rVV10 single point (12 atoms, 120 k-points): 29 s on 16 vCPUs (Intel Xeon).", "Together these used 11 vCPU-minutes."]}}